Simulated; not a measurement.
{"formula": "Cr5Rh6Al", "space_group": "Immm", "property": "magnetic ground state among collinear orders", "method": {"name": "r²SCAN", "program": "dft", "known_error": "On metals of V to Ni other than oxides and halides in our tests, it told rightly whether a magnet has a net moment or is an antiferromagnet in 82 of 96, made strong magnets' net moments 14% too large on average, and gave moments to 13 of 22 that have no magnetic order. Its competing phases and elements may have used any of our builds. Put on one zero, their energies agreed within 0.13 meV per atom in nine of ten, but about one magnetic run in fifty ended in another state."}, "notes": ["The moments are spins alone, and a site's is that within a sphere whose radius is about 0.4 of its atom's shortest bond.", "A label such as Cr1 counts that element's sites, in the structure's order.", "r²SCAN puts the magnetic metals Cr, Fe and Co too low in energy beside many of their compounds, so one that has been made can seem unstable, most of all where that element is among its competing phases.", "Plain r²SCAN's moments in the antiferromagnetic metals that we tested were about right where the measured ones are large, but 1 to 2 μB too high where those are about 2 μB or less. Plain r²SCAN also gives moments, small or large, to many metals that have no magnetic order.", "r²SCAN's large moments on Cr made several metals' volumes over 5% too large in our tests."], "caution": "Some of these results are doubtful; see the notes after them.", "structure": {"cell": {"a": 3.974, "b": 6.937, "c": 11.827}, "sites": [["Cr", "2a", 0, 0, 0], ["Cr", "4i", 0, 0, 0.3188], ["Cr", "4j", 0.5, 0, 0.154], ["Rh", "4h", 0, 0.2244, 0.5], ["Rh", "8l", 0, 0.2632, 0.1666], ["Al", "2d", 0.5, 0, 0.5]], "relaxed_in": "r²SCAN", "starting_structure": "a calculated one from the Alexandria database"}, "values": {"magnetic_order": "antiferromagnetic", "kind_of_order_is_decided_in_this_method": true, "net_moment_μB_per_formula_unit": 0.0, "site_moments_μB": {"Cr1": [2.89, -2.89], "Cr2": [2.7, -2.7], "Cr3": [2.91, -2.91], "Rh1": [0.06, -0.06], "Al": [0.03, -0.03]}, "list_of_orders": [{"order": "the ground state's order (spins opposed in all of the Cr1–Cr3 pairs at 2.70 Å, all of the Cr2–Cr3 pairs at 2.78 Å and none at 3.48 Å)", "energy_meV_per_magnetic_atom": -281}, {"order": "spins opposed in all of the Cr1–Cr3 pairs at 2.70 Å, all of the Cr2–Cr3 pairs at 2.78 Å and all at 3.48 Å", "energy_meV_per_magnetic_atom": -199}, {"order": "spins opposed in half of the Cr1–Cr3 pairs at 2.70 Å, all of the Cr2–Cr3 pairs at 2.78 Å and none at 3.48 Å", "energy_meV_per_magnetic_atom": -196}, {"order": "parallel spins", "energy_meV_per_magnetic_atom": 0}]}, "ground_state": {"method": "r²SCAN", "program": "dft", "energy_above_hull_meV_per_atom": 35}, "notes_on_the_results": {"notes": ["By their coarse meshes of k-points, the list's energies can be several meV off.", "Spins are opposed in all of the Cr1–Cr3 pairs at 2.70 Å and in all of the Cr2–Cr3 pairs at 2.78 Å. The spins form alternating (100) layers, 2.0 Å apart.", "This is the lowest state found from 35 collinear starts. The list's distances and energies, per Cr, are from rougher runs with fewer k-points, on one structure close to the final one. With the two compared states relaxed and with the full k-points, this state lies 162 meV per Cr below parallel spins. The list leaves out further states, from −178 up."]}}